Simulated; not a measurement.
{"formula": "BeP2", "space_group": "P4_12_12", "property": "electronic permittivity and Born charges", "method": {"name": "HSE06 perturbation theory, with the ions held, on the structure from r²SCAN", "program": "dft", "known_error": "In our tests of HSE06 on 19 crystals without moments, the electronic permittivity was typically 2% from the measured one, and at worst 35% too low."}, "notes": ["The indices and the reflectance, at normal incidence, hold well below the gap and above the vibrations, and the polarisability is by Clausius and Mossotti's relation. A single permittivity is a mean over directions, and the single index and the reflectance follow from the mean electronic permittivity. The principal indices are listed lowest first, and the birefringence is their spread.", "Tensors have x along a and y in the plane of a and b, and a Born tensor is that of the atom at its site's listed position, with a row for each direction of the field. An element's sites are numbered in the structure's order.", "The structure's stability wasn't tested in HSE06.", "The remaining notes are on the crystal's structure and ground state.", "The gap in r²SCAN is typically 20 to 30% too narrow, by our tests."], "structure": {"cell": {"a": 4.798, "c": 17.114}, "sites": [["Be", "8b", 0.1467, 0.343, 0.303], ["P", "8b", 0.0083, 0.9827, 0.6257], ["P", "8b", 0.1696, 0.6798, 0.0525]], "relaxed_in": "r²SCAN", "starting_structure": "a guess, made by putting other elements into another crystal's structure, and relaxing or resizing it with learned potentials"}, "values": {"electronic_permittivity": 7.98, "refractive_index": 2.83, "principal_refractive_indices": [2.751, 2.862, 2.862], "birefringence": 0.111, "reflectance_below_the_gap": 0.228, "electronic_polarisability_Å3_per_formula_unit": 8.22, "electronic_permittivity_tensor": [[8.19, 0, 0], [0, 8.19, 0], [0, 0, 7.57]], "born_charges_e": [{"site": "Be", "mean": 0.77, "tensor": [[0.62, -0.25, -0.06], [-0.13, 0.89, 0.08], [-0.31, 0.22, 0.79]]}, {"site": "P1", "mean": -0.4, "tensor": [[-0.38, 0.09, -0.09], [-0.02, -0.26, -0.34], [-0.14, -0.33, -0.57]]}, {"site": "P2", "mean": -0.36, "tensor": [[-0.52, -0.51, 0.15], [-0.46, -0.36, 0.18], [-0.1, 0.05, -0.22]]}]}, "ground_state": {"method": "r²SCAN", "program": "dft", "energy_above_hull_meV_per_atom": 22, "magnetic_order": "none"}, "notes_on_the_results": {"notes": ["The remaining notes are on the crystal's structure and ground state.", "The crystal lies 22 meV per atom above another structure of this formula, one from the Materials Project in space group C2/c."]}, "run_times": {"this_property": ["HSE06 single point (24 atoms, 16 k-points): 19 s on 16 vCPUs (AMD EPYC).", "HSE06 DFPT permittivity and Born charges with their ground state (24 atoms, 16 k-points, 72-point k-mesh for the field's response in a reduced basis, 128-point k-mesh for the sum of the electric susceptibility, 9-point k-mesh for the exact exchange in that response): 44 min on 32 vCPUs (AMD EPYC).", "Together these used 24 vCPU-hours."]}}